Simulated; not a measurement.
{"formula": "TaNbW", "space_group": "Fmm2", "property": "optical response and colour of a metal", "method": {"name": "r²SCAN", "program": "dft", "known_error": "In our tests on 21 metals, its reflectance near 633 nm missed the measured one by 4 percentage points in the median, but by 19 to 28 in copper, TiN and AuAl₂, and in an earlier test by 38 in VN."}, "notes": ["The spectrum is that of independent particles, without local fields or spin–orbit coupling. The free electrons' damping isn't calculated, but taken as 0.1 eV. The transitions between bands are smeared by 0.1 eV, and their lifetimes, which would smooth peaks and dips, are left out.", "A reflectance is a flat surface's at normal incidence, and the colour is that of its mirror reflection in daylight. They and ε are means over polarisations. The film is free-standing and has that mean ε, and the sunlight is AM1.5G. The sphere is far smaller than the wavelength, and a value for a range is a mean over photon energy.", "The lowest plasmon is taken as the first energy at which ε₁ rises through zero with an ε₂ under 2, or under 5 if that zero is sharp. The strongest peak of energy loss can lie far higher. Over 8 eV ε₁ often grazes zero, so the plasmon can be many eV wide, and another zero could have counted. Its energy hasn't been tested against measurement."], "values": {"unscreened_plasma_energy_of_free_electrons_eV": 7.61, "least_unscreened_plasma_energy_over_polarisations_eV": 7.24, "polarisation_of_plasmon_and_onset": "along a", "lowest_plasmon_eV": 23.22, "interband_onset_eV": null, "reflectance_percent": {"450 nm": 52, "550 nm": 54, "633 nm": 56, "650 nm": 56}, "permittivity_at_633_nm": {"ε1": -1.6, "ε2": 21}, "interband_ε2": {"0.5 eV": 58, "0.75 eV": 30, "1 eV": 20, "1.25 eV": 17, "1.5 eV": 17, "2 eV": 20, "3 eV": 19, "5 eV": 20}, "plasmonic_quality_−ε1/ε2_at_633_nm": 0.08, "colour_CIELAB": {"L*": 79, "a*": 1, "b*": 2, "C*": 2}, "sunlight_absorbed_by_an_opaque_piece_percent": 34, "daylight_through_a_10_nm_film_percent": 22, "width_of_hyperbolic_range_eV": 0.0, "absorption_of_a_small_sphere_in_water_um2_per_um3": {"400 to 700 nm": 13, "700 to 1350 nm": 4.9}, "mean_interband_ε2_from_800_to_2500_nm": 25}, "structure": {"cell": {"a": 3.236, "b": 4.655, "c": 13.7}, "sites": [["Ta", "4a", 0, 0, 0], ["Nb", "4a", 0, 0, 0.3259], ["W", "4a", 0, 0, 0.6622]], "relaxed_in": "r²SCAN", "starting_structure": "a calculated one from the Materials Project"}, "ground_state": {"method": "r²SCAN", "program": "dft", "energy_above_hull_meV_per_atom": 45, "magnetic_order": "none"}, "notes_on_the_results": {"notes": ["The free electrons' plasma energy is 7.61 eV (8.2 along a, 7.3 along b and 7.2 along c). The plasmon is given for light polarised along a, where the crystal conducts best. That polarisation's ε₁ first rises through zero at 2.45 eV, but with an ε₂ of 19 that is too damped to count as a plasmon. The lowest zero that is sharp, or has little loss, is the plasmon at 23.22 eV.", "Up to 8 eV, the mean ε₂ of the transitions between bands has a local peak of 20 at 5.2 eV. For light polarised along a, the ε₂ of the transitions between bands is already over 1 at 0.3 eV, the lowest energy that is looked at, so no onset is given. A clear window, in which it stays under 1 just above the plasmon, is looked for only where the plasmon lies under 5 eV.", "The absorption of a small sphere of it in water has no strong, clear peak between 0.5 and 5 eV, but rises to 26 μm² per μm³ by 5 eV. The sphere's plasmon needs ε₁ near −3.5 and a small ε₂.", "From 2.87 eV to 3.81 eV, ε₁ is negative for one polarisation and positive for another, and that is the widest of several such stretches. But to count as hyperbolic it has to be larger in size than ε₂ in both, and no such range is 0.05 eV wide. Within that stretch it comes nearest at 3.60 eV, where ε is −0.31 + 15i along a, 1.2 + 16i along b and −1.2 + 15i along c.", "The remaining notes are on the crystal's structure and ground state.", "Another structure of this formula, one from Alexandria in space group C2/m, lies 25 meV per atom below the crystal."]}, "run_times": {"this_property": ["r²SCAN single point with independent-particle optics (3 atoms, 1,280 k-points, 640-point k-mesh for the optics, 53 bands, k·p interpolation between the k-points): 72 s on 4 vCPUs (AMD EPYC)."]}}